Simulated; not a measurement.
{"formula": "GaTe", "space_group": "C2/m", "property": "the optical frequencies, with the atoms that move in each", "method": {"name": "lattice dynamics at Γ, starting from the crystal as relaxed in B3LYP", "program": "our DFT code", "run_in": "B3LYP", "as_run": ["Our DFT code calculated the vibrations at Γ by perturbation theory in B3LYP, for the relaxed crystal. The force constants come from a coarser k-mesh than usual, and are corrected by the change that r²SCAN shows between the two."], "in_general": "The harmonic frequencies at the zone centre of the primitive cell are calculated in the ground state's own method and magnetic order, for a metal or an insulator. They leave out the longitudinal shift, anharmonicity and the rest of the zone, so they can't show that a crystal is stable. Against 15 or more crystals' measurements, r²SCAN's and HSE06's highest frequency was typically 2 or 3% off, more if soft. Our DFT code gives the force constants, or VASP the forces on displaced atoms, from which our own scripts take them. The scripts impose the crystal's symmetry and the acoustic sum rule, and find the modes."}, "notes": ["Our DFT code calculated the vibrations at Γ by perturbation theory in B3LYP, for the relaxed crystal. The force constants come from a coarser k-mesh than usual, and are corrected by the change that r²SCAN shows between the two."], "caution": "Some of these results are doubtful; see the notes after them.", "values": {"lowest_optical_vibration_at_Γ_in_cm⁻¹": 40, "highest_vibration_at_Γ_without_the_longitudinal_shift_in_cm⁻¹": 271}, "structure": {"cell": {"a": 24.414, "b": 4.187, "c": 13.448, "beta": 123.71}, "sites": [["Ga", "4i", 0.0582, 0, 0.087], ["Ga", "4i", 0.28, 0, 0.6808], ["Ga", "4i", 0.3499, 0, 0.6011], ["Te", "4i", 0.0654, 0, 0.2982], ["Te", "4i", 0.3019, 0, 0.3656], ["Te", "4i", 0.3718, 0, 0.9187]], "relaxed_in": "B3LYP", "starting_structure": "a measured one from the Crystallography Open Database"}, "notes_on_the_results": {"notes": ["Optical vibrations at Γ in cm⁻¹, each with the element that has the largest share of its kinetic energy: 40 (67% Te), 43 (65% Te), 44 (63% Te), 53 (70% Te), 54 (64% Te), 57 (65% Te), 66 (71% Te), 67 (67% Te), 71 (65% Te), 74 (56% Te), 87 (84% Te), 93 (63% Te), 99 (93% Te), 106 (91% Te), 108 (96% Te), 133 (53% Ga), 138 (61% Te), 149 (67% Ga), 149 (59% Ga), 151 (64% Ga), 154 (65% Ga), 155 (65% Ga), 160 (64% Ga), 162 (65% Ga), 163 (73% Ga), 189 (72% Ga), 197 (68% Ga), 201 (77% Ga), 204 (83% Ga), 205 (74% Ga), 254 (96% Ga), 263 (95% Ga), 271 (94% Ga). In a polar crystal these are the transverse frequencies.", "Each element's frequency in cm⁻¹, if one of its atoms moved in every primitive cell, all in step, with the other atoms held, as a root mean square over sites and directions: Ga 168 and Te 108. The root mean square of all the frequencies at Γ, with the three acoustic ones as zero, is 141 cm⁻¹."], "on_the_method": {"caveats": ["Its layers, chains or molecules are all but unbound in this functional, so its volume probably depends on where the relaxation stopped."]}}, "run_times": {"this_calculation": ["Our DFT code, B3LYP DFPT Γ-point phonons with their ground state (12 atoms, 12 k-points): 34 min on 32 vCPUs (AMD EPYC).", "Our DFT code, r²SCAN DFPT Γ-point phonons with their ground state, 2 runs (12 atoms): 6.0 min (12 k-points) and 16 min (40 k-points) on 16 vCPUs (Intel Xeon).", "Together these used 24 vCPU-hours."]}}